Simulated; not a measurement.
{"formula": "LaFeGa2", "space_group": "Cmmm", "property": "magnetic ground state among collinear orders", "method": {"name": "r²SCAN", "program": "dft", "known_error": "On metals of V to Ni other than oxides and halides in our tests, it told rightly whether a magnet has a net moment or is an antiferromagnet in 82 of 96, made strong magnets' net moments 14% too large on average, and gave moments to 13 of 22 that have no magnetic order. Its competing phases and elements may have used any of our builds. Put on one zero, their energies agreed within 0.13 meV per atom in nine of ten, but about one magnetic run in fifty ended in another state."}, "notes": ["The moments are spins alone, and a site's is that within a sphere whose radius is about 0.4 of its atom's shortest bond.", "A label such as Ga3 counts that element's sites, in the structure's order.", "r²SCAN puts the magnetic metals Cr, Fe and Co too low in energy beside many of their compounds, so one that has been made can seem unstable, most of all where that element is among its competing phases.", "Plain r²SCAN's moments in the antiferromagnetic metals that we tested were about right where the measured ones are large, but 1 to 2 μB too high where those are about 2 μB or less. Plain r²SCAN also gives moments, small or large, to many metals that have no magnetic order."], "caution": "Some of these results are doubtful; see the notes after them.", "structure": {"cell": {"a": 4.317, "b": 17.67, "c": 4.403}, "sites": [["La", "4i", 0, 0.3558, 0], ["Fe", "4j", 0, 0.0694, 0.5], ["Ga", "2a", 0, 0, 0], ["Ga", "2c", 0.5, 0, 0.5], ["Ga", "4j", 0, 0.2103, 0.5]], "relaxed_in": "r²SCAN", "starting_structure": "a calculated one from the Open Quantum Materials Database"}, "values": {"magnetic_order": "antiferromagnetic", "kind_of_order_is_decided_in_this_method": true, "net_moment_μB_per_formula_unit": 0.0, "site_moments_μB": {"Fe": [2.75, -2.75], "Ga3": [0.03, -0.03]}, "list_of_orders": [{"order": "the ground state's order (spins opposed in none of the Fe–Fe pairs at 2.44 Å, all at 4.32 Å, all at 4.41 Å, none at 6.64 Å and half at 6.69 Å)", "energy_meV_per_magnetic_atom": -40}, {"order": "spins opposed in none of the Fe–Fe pairs at 2.44 Å, none at 4.32 Å, all at 4.41 Å, all at 6.64 Å and none at 6.69 Å", "energy_meV_per_magnetic_atom": -35}, {"order": "spins opposed in none of the Fe–Fe pairs at 2.44 Å, all at 4.32 Å, half at 4.41 Å, half at 6.64 Å and half at 6.69 Å", "energy_meV_per_magnetic_atom": -29}, {"order": "spins opposed in none of the Fe–Fe pairs at 2.44 Å, none at 4.32 Å, all at 4.41 Å, all at 6.64 Å and all at 6.69 Å", "energy_meV_per_magnetic_atom": -26}, {"order": "spins opposed in all of the Fe–Fe pairs at 2.44 Å, all at 4.32 Å, all at 4.41 Å, all at 6.64 Å and half at 6.69 Å", "energy_meV_per_magnetic_atom": -15.9}, {"order": "parallel spins", "energy_meV_per_magnetic_atom": 0}]}, "ground_state": {"method": "r²SCAN", "program": "dft", "energy_above_hull_meV_per_atom": 163}, "notes_on_the_results": {"notes": ["By their coarse meshes of k-points, the list's energies can be several meV off.", "Spins are parallel out to 2.45 Å, and opposed in all of the Fe–Fe pairs at 4.32 Å and in all at 4.40 Å. The spins form alternating (111) layers, 3.0 Å apart.", "This is the lowest state found from 14 collinear starts. The list's distances and energies, per Fe, are from rougher runs with fewer k-points, on the structure relaxed from parallel spins. With the two compared states relaxed and with the full k-points, this state lies 44 meV per Fe below parallel spins. The list leaves out further states, from −21 up."]}}